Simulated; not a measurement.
{"film": "amorphous Na₂Si₂O₅", "gas": "H₂", "method": "Plane-wave PAW DFT in VASP 6.6.1, at Γ, in fixed periodic cells with one neutral molecule or atom of the gas. The learned potential PET-MAD-S 1.6, with D3, proposed the sites and paths, and chose the optimiser's steps. Any structure here was then relaxed on r²SCAN+rVV10's own forces, with a cutoff of 400 eV and VASP's standard PAW datasets for most non-metals. Those settings also gave the vibrations, and leave multiple bonds such as N₂'s about 1% too long. Energies are single points at those structures, with more accurate datasets and a cutoff of 600 eV, in r²SCAN+rVV10, rev-vdW-DF2, PBE0-D3(BJ) and r²SCAN. The last lacks long-range dispersion, and any of them may prefer another site or path than the first's. Spin is assumed to be absent. Energies have no zero-point or thermal term, unless they say so.", "cells": "The film is modelled by 6 periodic cells, with no surface, which were chosen from 8 for a low energy, a wide gap and few dangling bonds. First the learned potential PET-MAD-S 1.6 quenched them from the melt at a median of about 70 K/ps, with springs to keep hot anions from pairing. r²SCAN, in an earlier build of our DFT code, then aged each by keeping whichever of over 100 local disturbances lowered it, and r²SCAN+rVV10 relaxed it to zero stress. This case tried 5 of them, with their atoms relaxed again in VASP.", "check_against_measurements": "This case has no verdict of its own. r²SCAN+rVV10's medians, with zero-point energy, were compared with measurements by marks that were set beforehand. For He, Ne, H₂, O₂, Ar and N₂ in plain, melt-quenched amorphous SiO₂ they're 0.07 eV from silica glass's heats of solution on average, and five bind too strongly. That passes the mark of 0.1 eV, but is 64% of their mean size, so it shows little more than that they're small. SiO₂ of ordinary density that was built by bond switching does the same.", "known_errors": "These are in r²SCAN+rVV10, with percentages of the values' mean size. A case's cells scatter by 0.12 eV (33%) on average, as a standard deviation, so a median of five is itself rough. In cells of 22 films, nearly all of light elements, eight k-points, relaxing at the final settings, or single points in a second code (our DFT code) each moved the value by at most 0.006 eV (under 2%) on average, as did eight copies of the cell with one molecule, in the learned potential. A harder search from another seed found a site more than 0.05 eV lower in 1 of 30 cells, by 0.38 eV (57% of that one).", "film_alone": {"atoms_in_a_cell": {"Na": 24, "O": 60, "Si": 24}, "density_g_per_cm3": 2.49, "median_gap_at_Γ_eV": {"r²SCAN+rVV10": 4.05, "rev-vdW-DF2": 3.43, "PBE0-D3(BJ)": 6.0, "r²SCAN": 4.17}}, "definitions": "A cell's energy of solution is that of moving one molecule or atom from the vacuum to the lowest site found in that cell, and is negative where it binds. The gas has to stay whole, with no new covalent bond, though it may bind to a metal's ion, and H₂O, NH₃, HF and H₂ to any cation. The potential relaxed it from dozens of starts in each cell, and r²SCAN+rVV10 from the lowest few of those. A real film also has rare sites that cells so small lack, which could hold the first of a gas more tightly. The gas's vibrations are harmonic, with the film held. One whose force constant is negative or under 0.05 eV/Å² is listed as soft, and is raised to that wherever it's used. The film's strain energy is that of its atoms as they stand, with the gas taken away, minus the relaxed film's. Two of the film's atoms count as bonded up to 0.33 Å beyond their covalent radii's sum, but not a metal to a metal, Si or Ge, nor two cations that only share an edge. A bond is listed as broken or made only if their distance also changes by more than 0.5 Å.", "cells_with_a_value": 5, "free_gas_in_r²SCAN+rVV10": {"bonds_Å": [0.742], "wavenumbers_per_cm": [4400]}, "median_energy_of_solution_eV": {"r²SCAN+rVV10": -0.17, "rev-vdW-DF2": -0.1, "PBE0-D3(BJ)": -0.19, "r²SCAN": -0.07}, "methods_with_dispersion_agree": {"on_the_sign": true, "spread_eV": 0.09, "as_a_percent_of_r²SCAN+rVV10's": 53}, "r²SCAN+rVV10's_median_with_the_gas's_zero-point_energy_eV": -0.03, "by_cell": {"cell 1": {"energy_above_the_free_gas_eV": {"r²SCAN+rVV10": -0.17, "rev-vdW-DF2": -0.08, "PBE0-D3(BJ)": -0.19, "r²SCAN": -0.07}, "r²SCAN+rVV10": {"zero-point_energy_above_the_free_gas's_eV": 0.13, "gas's_wavenumbers_per_cm": [250, 300, 370, 750, 780, 4120], "gas's_bonds_Å": [0.759], "nearest_contacts_Å": "H···O 2.15, H···Na 2.49, H···Na 2.51, H···O 2.53, H···Na 2.57, H···Na 2.57", "gas's_Bader_charge": -0.02, "from_its_centre_to_the_untouched_film's_nearest_atom_Å": 2.38, "film's_largest_move_Å": "O 0.18", "film's_strain_energy_eV": 0.02, "film's_bonds_changed": "none", "gas's_atoms_from_its_centre_Å": "H -0.07 0.20 0.31; H 0.07 -0.20 -0.31", "film's_atoms_within_4_Å_of_that_centre": "O 0.66 -1.73 -1.70; Na -0.49 -2.25 1.03; Na -2.52 0.11 -0.46; Na 2.52 -0.67 -0.19; Na 0.05 2.72 -0.20; O -1.85 1.95 0.76; O 0.81 1.05 2.59; O 2.58 0.82 -1.73; O -2.37 -2.20 -0.36; O -0.50 -1.27 3.01; O 2.03 2.66 0.89; Si 2.20 1.73 2.15; Na -2.51 0.48 2.48; O 0.71 2.50 -2.57; Si 1.30 -3.12 -1.39; Si 0.20 -0.01 3.65; O 1.19 -3.49 0.24; O 3.21 0.42 1.89; Na -1.17 -1.92 -3.01; Si 1.87 1.37 -3.00"}}, "cell 2": {"energy_above_the_free_gas_eV": {"r²SCAN+rVV10": -0.14, "rev-vdW-DF2": -0.1, "PBE0-D3(BJ)": -0.18, "r²SCAN": -0.05}, "r²SCAN+rVV10": {"zero-point_energy_above_the_free_gas's_eV": 0.11, "gas's_wavenumbers_per_cm": [130, 280, 390, 520, 720, 4210], "gas's_bonds_Å": [0.754], "nearest_contacts_Å": "H···O 2.33, H···Na 2.38, H···O 2.59, H···Na 2.73, H···O 2.78, H···Si 3.06", "gas's_Bader_charge": -0.02, "from_its_centre_to_the_untouched_film's_nearest_atom_Å": 2.32, "film's_largest_move_Å": "Na 0.06", "film's_strain_energy_eV": 0.01, "film's_bonds_changed": "none", "gas's_atoms_from_its_centre_Å": "H -0.29 0.18 0.16; H 0.29 -0.18 -0.16", "film's_atoms_within_4_Å_of_that_centre": "Na -0.96 0.02 -2.18; O -1.37 1.45 1.79; O 2.59 -0.08 1.02; Na 0.42 0.15 2.80; O 1.57 0.15 -2.61; O -1.07 -2.93 0.11; Na 2.03 2.08 -1.65; Si -2.45 0.42 2.32; O -3.29 -0.38 1.13; O 2.71 -2.16 -0.46; O -1.89 -2.08 -2.32; Na -0.76 3.44 1.08; O -1.42 2.13 -2.67; Si 3.14 1.40 1.41; Si 3.30 -1.53 0.92; O 2.04 1.93 2.50; Si -2.26 -2.93 -1.06; O -1.94 -0.65 3.38; Na -1.34 -2.60 2.68"}}, "cell 3": {"energy_above_the_free_gas_eV": {"r²SCAN+rVV10": -0.14, "rev-vdW-DF2": -0.05, "PBE0-D3(BJ)": -0.16, "r²SCAN": -0.05}, "r²SCAN+rVV10": {"zero-point_energy_above_the_free_gas's_eV": 0.11, "gas's_wavenumbers_per_cm": [180, 250, 350, 590, 630, 4250], "gas's_bonds_Å": [0.753], "nearest_contacts_Å": "H···O 2.36, H···Na 2.40, H···O 2.42, H···Na 2.48, H···O 2.73, H···Na 2.76", "gas's_Bader_charge": -0.01, "from_its_centre_to_the_untouched_film's_nearest_atom_Å": 2.47, "film's_largest_move_Å": "O 0.57", "film's_strain_energy_eV": 0.01, "film's_bonds_changed": {"broken": {"Na–O": 1}, "made": {"Na–O": 1}}, "gas's_atoms_from_its_centre_Å": "H 0.34 0.12 -0.09; H -0.34 -0.12 0.09", "film's_atoms_within_4_Å_of_that_centre": "Na -0.63 1.03 2.18; Na -0.38 1.77 -1.81; O -1.87 -1.84 0.59; O 1.61 0.69 -2.08; Na 0.84 -2.65 0.42; O -2.65 -0.24 -1.36; Na 3.10 0.18 -0.12; Na 0.47 -1.01 -3.11; O 2.67 -1.63 1.31; Si -2.86 -1.72 -0.72; O -2.72 1.50 1.58; O -1.72 -0.85 3.08; Si -2.29 -2.02 2.20; O 0.34 3.09 2.12"}}, "cell 4": {"energy_above_the_free_gas_eV": {"r²SCAN+rVV10": -0.18, "rev-vdW-DF2": -0.16, "PBE0-D3(BJ)": -0.22, "r²SCAN": -0.1}, "r²SCAN+rVV10": {"zero-point_energy_above_the_free_gas's_eV": 0.08, "gas's_wavenumbers_per_cm": [130, 170, 230, 390, 550, 4280], "gas's_bonds_Å": [0.751], "nearest_contacts_Å": "H···Na 2.51, H···Na 2.81, H···O 2.87, H···O 2.90, H···O 2.98, H···O 2.98", "gas's_Bader_charge": -0.01, "from_its_centre_to_the_untouched_film's_nearest_atom_Å": 2.57, "film's_largest_move_Å": "Na 0.04", "film's_strain_energy_eV": 0.0, "film's_bonds_changed": "none", "gas's_atoms_from_its_centre_Å": "H 0.20 0.07 0.31; H -0.20 -0.07 -0.31", "film's_atoms_within_4_Å_of_that_centre": "Na -0.84 2.32 0.66; Na 1.96 1.26 -1.53; O 0.33 0.35 -3.09; O -2.84 -1.26 -0.45; Na -0.40 -3.14 -0.28; O 1.56 2.77 0.06; O 0.76 -2.11 -2.25; O 0.86 1.95 2.52; O -1.56 -2.62 1.51; Si -2.82 -1.78 1.11; O -3.39 1.22 0.07; O -2.72 0.59 -2.39; O -3.00 -0.46 2.09; Si -3.62 0.06 -1.10; Si 1.58 3.06 1.62; Si 0.74 -1.15 -3.63; Si -3.41 1.11 1.72; Na -0.91 1.16 3.71"}}, "cell 5": {"energy_above_the_free_gas_eV": {"r²SCAN+rVV10": -0.18, "rev-vdW-DF2": -0.15, "PBE0-D3(BJ)": -0.21, "r²SCAN": -0.08}, "r²SCAN+rVV10": {"zero-point_energy_above_the_free_gas's_eV": 0.08, "gas's_wavenumbers_per_cm": [120, 200, 310, 350, 510, 4280], "gas's_bonds_Å": [0.751], "nearest_contacts_Å": "H···O 2.53, H···O 2.66, H···Na 2.73, H···Na 2.75, H···O 2.85, H···Na 2.94", "gas's_Bader_charge": -0.01, "from_its_centre_to_the_untouched_film's_nearest_atom_Å": 2.83, "film's_largest_move_Å": "O 0.03", "film's_strain_energy_eV": 0.0, "film's_bonds_changed": "none", "gas's_atoms_from_its_centre_Å": "H -0.26 0.05 0.26; H 0.26 -0.05 -0.26", "film's_atoms_within_4_Å_of_that_centre": "Na -0.07 2.79 0.34; O 2.12 -1.53 -1.13; Na 0.30 -2.70 -0.93; O -1.57 0.18 2.57; Na 2.91 0.18 0.99; O -2.91 -0.97 0.53; O -2.29 2.17 -0.59; O 2.18 2.37 0.15; O -1.84 -2.08 -1.66; O 1.03 2.18 -2.19; Si -2.51 -1.05 2.10; O -1.34 1.39 -2.88; Si -3.13 -1.34 -1.03; Si 2.44 2.20 -1.40; O -0.27 -1.19 -3.47; O -1.60 -2.35 2.34; Si -2.67 1.54 -2.04; Si 2.97 -0.71 -2.17; O -0.37 2.57 2.72; O 3.28 0.82 -1.66; Si -1.72 1.80 2.89; O -3.38 0.08 -1.83; Na 0.47 -1.70 3.42; O 2.56 -1.28 2.67"}}}, "run_times": ["r²SCAN+rVV10 relaxation and vibrations of the free gas, in VASP (2 atoms): 198 s on 16 vCPUs (AMD EPYC).", "single points in r²SCAN+rVV10, then rev-vdW-DF2, then r²SCAN, then PBE0-D3(BJ), in VASP, 16 runs (2 to 110 atoms): 162 to 2,137 s each on 16 vCPUs (AMD EPYC, Intel Xeon).", "r²SCAN+rVV10 relaxation of the film alone, in VASP, 10 runs (108 atoms): 309 to 3,182 s each on 16 vCPUs (AMD EPYC, Intel Xeon).", "the search for sites and paths with the learned potential PET-MAD-S 1.6, 5 runs (110 atoms): 3,954 to 10,890 s each on 16 vCPUs (AMD EPYC).", "r²SCAN+rVV10 relaxation of the gas at a site, in VASP, 20 runs (110 atoms): 243 to 884 s each on 16 vCPUs (AMD EPYC, Intel Xeon).", "r²SCAN+rVV10 search for the saddle at a top, in VASP, 49 runs (110 atoms): 472 to 4,721 s each on 16 vCPUs (AMD EPYC, Intel Xeon).", "r²SCAN+rVV10 relaxations from both sides of the highest top, in VASP, 5 runs (110 atoms): 1,856 to 5,904 s each on 16 vCPUs (AMD EPYC, Intel Xeon).", "single points in r²SCAN+rVV10, in VASP, 10 runs (108 atoms): 240 to 413 s each on 16 vCPUs (AMD EPYC, Intel Xeon).", "r²SCAN+rVV10 vibrations of the gas in the held film, in VASP, 10 runs (110 atoms): 799 to 1,759 s each on 16 vCPUs (AMD EPYC, Intel Xeon)."]}